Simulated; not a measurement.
{"formula": "BaMn8O16", "space_group": "P2/c", "property": "orbital make-up of the electronic states", "method": {"name": "r²SCAN+U (U = 1.7 eV on Mn), with Löwdin's projections of the states", "program": "our DFT code", "known_error": "In our tests on eleven compounds of Cr to Ni, VASP's U, which acts on other orbitals than our DFT code's, gave the d states 1 to 9 points more of the valence edge, in one made the lowest empty state another band's, and moved the d states' centre up by up to 0.4 eV and the anion's p down by up to 0.6 in the five where those were compared, while another choice of orbitals often changes a share by 10 to 60% of itself."}, "notes": ["Our DFT code projects the states on free atoms' orbitals, made orthogonal by Löwdin's method, and our own script averages over energy, so counts and shares are approximate.", "A shell's centre is the mean energy of the middle 80% of its filled states, over all its element's atoms, and its marks are the means around their 10% and 90% points. Its count includes its share of the bonds, so a formally empty shell has one too.", "What a shell has below the lowest energy that is counted, as in the 2s bands of N, O and F, is left out, so its count can be short.", "Energies are from the valence-band top, and states are counted down to −12 eV, or −17 for Ba 5p. A shell may have gaps between its marks, so its centre is a mean and needn't be a level. Weight in a distant band can pull a mark far out, and the centre too.", "The U lowers the filled states of the shell that it acts on and raises the empty ones, so these figures depend on its size.", "The shares of the highest filled and the lowest empty state are means over any states that are degenerate with them. Those within 0.3 eV can differ, since a flatter band nearby can outweigh that state.", "The rest of the states lies in shells that aren't named, such as most elements' outer s, or in no orbital, as between the atoms. Most metals' empty p shells aren't projected on, so their neighbours' counts and shares take in part of that weight.", "The empty d shell of Ba is projected on for the shares, and not for the counts.", "The d shell of Ba is wide enough to take in part of the neighbours' states, so its weight in the filled states can be too high.", "These states are calculated without spin–orbit coupling, which would split Ba 5p.", "The remaining notes are on the crystal's structure and ground state.", "In our tests on oxides, the gap in r²SCAN with a U missed measured ones by 0.5 eV on average, and was about as often too wide as too narrow.", "r²SCAN+U can choose the wrong magnetic order, or give one to a crystal that really has none."], "caution": "The crystal's structure or ground state is in some doubt; see the notes after the results.", "values": {"filled_shells": {"Ba 5p": {"electrons_per_atom": 5.9, "centre_eV": -12.02, "lower_mark_eV": -12.1, "upper_mark_eV": -11.4}, "Mn 3d": {"electrons_per_atom": 4.8, "centre_eV": -4.96, "lower_mark_eV": -7.2, "upper_mark_eV": -2.3}, "O 2p": {"electrons_per_atom": 5.0, "centre_eV": -4.24, "lower_mark_eV": -6.8, "upper_mark_eV": -2.0}}, "shares_within_0.3_eV_of_the_valence_band_top_percent": {"Mn 3d": 50, "O 2p": 44, "Ba 5d": 1, "the rest": 6}, "shares_within_0.3_eV_of_the_conduction_band_bottom_percent": {"Mn 3d": 57, "O 2p": 34, "Ba 5d": 1, "the rest": 8}, "shares_of_the_highest_filled_state_percent": {"O 2p": 48, "Mn 3d": 47, "Ba 5d": 1, "the rest": 4}, "shares_of_the_lowest_empty_state_percent": {"Mn 3d": 58, "O 2p": 32, "Ba 5d": 1, "the rest": 8}}, "structure": {"cell": {"a": 9.627, "b": 5.764, "c": 13.902, "beta": 133.38}, "sites": [["Ba", "2e", 0, 0.132, 0.25], ["Mn", "4g", 0.1813, 0.1282, 0.5856], ["Mn", "4g", 0.1805, 0.3717, 0.0833], ["Mn", "4g", 0.4769, 0.3827, 0.8944], ["Mn", "4g", 0.4836, 0.1206, 0.4007], ["O", "4g", 0.054, 0.1214, 0.9553], ["O", "4g", 0.0567, 0.3744, 0.4568], ["O", "4g", 0.2744, 0.1209, 0.2066], ["O", "4g", 0.2777, 0.3786, 0.6997], ["O", "4g", 0.3534, 0.1121, 0.911], ["O", "4g", 0.3556, 0.3685, 0.4007], ["O", "4g", 0.3869, 0.1297, 0.596], ["O", "4g", 0.383, 0.3582, 0.0974]], "relaxed_in": "r²SCAN+U (U = 1.7 eV on Mn)", "starting_structure": "a calculated one from the Materials Project"}, "ground_state": {"method": "r²SCAN+U", "program": "our DFT code", "energy_above_hull_meV_per_atom": 0, "magnetic_order": "antiferromagnetic"}, "notes_on_the_results": {"notes": ["The highest energy at which Ba 5p holds most of the states is −11.95 eV, and the next band begins 3.65 eV above that.", "The remaining notes are on the crystal's structure and ground state.", "Against the structure on which the magnetic orders were first compared, the lowest one's relaxation strains the crystal by up to 2.3% and shifts atoms by up to 0.12 Å.", "The electrons with a U may settle in several states, and this is the lowest that a search found in this cell."]}, "run_times": {"this_property": ["Our DFT code, r²SCAN+U single point with density of states, 2 runs (50 atoms, 45 k-points, 360-point k-mesh for the density of states, spin-polarised): 6.3 to 20 min each on 16 vCPUs.", "Of these, the runs added for the analysis of the shells (methods run: r²SCAN+U) used 5.3 vCPU-hours.", "Of these, the runs added for the analysis of the band edges (methods run: r²SCAN+U) used 1.7 vCPU-hours.", "A calculation may also rest on runs that weren't added for it."]}}